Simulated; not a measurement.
{"material": "amorphous Si₈₂N₁₃C₅ at 2.309 g/cm³", "family": "covalent amorphous films", "design": {"base": "Si", "second": "C", "second_percent": 5, "third": "N", "third_percent": 13, "fourth": null, "fourth_percent": 0, "packing": 94}, "nominal_atomic_percent": {"C": 5.0, "N": 13.0, "Si": 82.0}, "method": "One cell of this glass, which learned potentials quenched from the melt and DFT then relaxed. One cell's values scatter about the glass's. Springs hindered gas molecules from forming while it was hot, and where there is Si they also hinder any O from bonding to C or H. The density is an input. So fast a quench leaves far more dangling bonds than a real film has, and the composition may really crystallise or unmix. VASP then calculated the cells in r²SCAN+rVV10 at one k-point, without spin. A cell counts as relaxed if no force is over 0.15 eV/Å. A learned potential proposes how the ions follow a strain or a field, and directions in which it slides are pinned. That can leave one cell's modulus a fifth too high. The moduli are Voigt's averages, an upper bound. Neighbours are counted within 0.4 Å of the sum of their covalent radii but not across four-membered rings, and their means are over the atoms other than hydrogen. The mean bond length averages each kind of bond's median, and leaves out bonds to hydrogen. The formation energy is from the elements' crystals and molecules, whose runs had their own cutoff and k-meshes, with no correction. The electrons' responses are plain r²SCAN's. The spectrum is of independent electrons on a finer mesh, with the empty bands raised by HSE06's shift. The index is at 633 nm, from ε∞ in a finite field, with that spectrum's dispersion. A defect's absorption can pull a cell's index below √ε∞.", "check_against_measurements": {"summary": "Against measurements on deposited films, at their measured densities, this method's mean error, and its root-mean-square error in a change, were: Young's modulus 15% high and 31% (9 cases, and 4 with no value); index 31% high and 76% (10 cases, and 7 with no value); dielectric constant κ 4% low and 23% (13 cases, and 1 with no value). Over amorphous materials of all sorts, they were 1% high and 2% for 50 bond lengths, and 1% high and 13% for 53 coordination numbers. The index did no better than predicting no change. No formation energy or thermal conductivity was compared.", "properties": {"Young's modulus": {"bar": "missed, with an error in a change of 31%, against a bar of 22% and 143% for predicting no change", "least_change_taken_as_resolved": "37%"}, "dielectric constant κ": {"bar": "missed, with an error in a change of 23%, against a bar of 15% and 40% for predicting no change", "least_change_taken_as_resolved": "27%"}, "mean bond length": {"bar": "missed, with an error in a change of 2.7% among films, against a bar of 2% and 22% for predicting no change", "least_change_taken_as_resolved": "4%"}, "mean coordination number": {"bar": "missed, with an error in a change of 13% (15% among films), against a bar of 10% and 69% for predicting no change", "least_change_taken_as_resolved": "17%"}}, "failed": {"refractive index": "an error in a change of 76%, against a bar of 3.5% and 18% for predicting no change"}}, "atoms_in_the_cell": {"C": 5, "N": 14, "Si": 85}, "density_g_per_cm3": 2.309, "youngs_modulus_gpa": 124.267, "mean_coordination": 3.769, "mean_bond_length_angstrom": 2.22, "formation_energy_ev_per_atom": 0.05, "pressure_gpa": -5.204, "bulk_modulus_gpa": 72.042, "shear_modulus_gpa": 51.243, "hse06_gap_between_levels_at_gamma_ev": 0.424, "failures": ["It gave no response to a field. Its gap in r²SCAN is under 0.25 eV, which is too narrow for a finite field."], "structure_from_the_learned_potential": {"cubic_cell_side_angstrom": 12.388, "positions_angstrom": {"C": [[1.662, 12.352, 4.223], [11.618, 6.338, 6.416], [11.08, 5.559, 0.644], [10.521, 5.888, 3.296], [2.723, 10.648, 1.894]], "N": [[9.351, 9.509, 8.703], [9.799, 3.255, 2.118], [0.88, 6.982, 2.458], [6.746, 7.346, 12.281], [11.864, 8.237, 4.66], [12.221, 7.689, 11.024], [1.97, 9.163, 3.943], [12.073, 12.066, 0.206], [11.686, 2.49, 12.37], [9.005, 7.351, 5.355], [0.158, 3.967, 5.041], [1.856, 6.524, 5.048], [0.194, 4.083, 2.228], [1.266, 4.636, 9.211]], "Si": [[11.057, 2.596, 10.66], [3.563, 0.455, 4.516], [1.754, 3.974, 7.668], [7.478, 5.923, 0.682], [7.333, 4.248, 11.365], [8.671, 0.601, 0.016], [11.029, 8.89, 11.67], [2.852, 1.064, 9.636], [10.953, 9.89, 7.973], [7.046, 7.787, 10.588], [5.245, 10.37, 12.164], [4.348, 2.571, 5.52], [9.88, 11.062, 4.401], [4.608, 5.606, 8.906], [9.711, 6.481, 1.591], [0.585, 1.131, 3.105], [6.78, 11.348, 9.333], [1.29, 1.641, 7.827], [7.647, 10.899, 3.766], [11.691, 1.086, 8.95], [10.716, 0.368, 3.108], [8.031, 2.506, 7.22], [7.886, 9.818, 1.636], [4.348, 7.786, 7.897], [0.957, 3.367, 3.627], [6.554, 9.796, 5.676], [7.589, 10.984, 11.694], [4.894, 1.052, 2.562], [2.597, 10.615, 6.934], [11.227, 3.685, 1.153], [5.983, 5.241, 2.369], [9.004, 1.648, 2.157], [6.72, 2.498, 5.193], [8.598, 2.289, 10.758], [7.093, 0.884, 3.464], [11.421, 9.637, 3.47], [0.141, 10.661, 11.683], [1.337, 10.684, 3.283], [12.141, 8.142, 6.663], [2.5, 11.211, 9.187], [10.531, 6.894, 4.891], [10.034, 11.585, 6.614], [8.329, 4.948, 7.615], [2.576, 1.264, 12.006], [4.341, 7.332, 2.444], [12.085, 5.745, 2.246], [0.804, 5.353, 5.927], [4.523, 3.389, 2.078], [0.435, 1.196, 0.579], [1.065, 12.231, 6.093], [8.185, 10.468, 7.672], [9.648, 4.223, 3.626], [5.036, 3.914, 10.971], [1.918, 8.455, 7.638], [4.088, 3.687, 7.592], [10.951, 3.442, 5.649], [7.024, 1.382, 9.061], [5.319, 9.285, 9.633], [2.198, 7.245, 1.254], [4.845, 2.29, 9.318], [7.716, 6.332, 5.745], [0.098, 11.186, 9.35], [10.106, 8.85, 1.513], [6.009, 8.485, 1.028], [3.612, 6.28, 4.583], [2.368, 5.807, 9.956], [5.574, 7.505, 5.876], [11.914, 4.611, 9.605], [3.305, 3.484, 0.119], [10.718, 5.059, 7.49], [3.156, 9.513, 10.71], [3.586, 9.513, 3.308], [3.823, 11.965, 1.005], [10.521, 11.836, 0.954], [1.965, 5.413, 12.17], [1.352, 7.963, 9.979], [7.359, 4.567, 4.185], [10.252, 1.529, 7.027], [8.985, 9.227, 10.407], [3.3, 3.974, 3.959], [2.077, 9.573, 0.445], [4.389, 10.746, 5.319], [7.035, 5.664, 9.479], [12.073, 5.982, 11.522], [1.089, 7.71, 4.037]]}}, "structure_relaxed_by_dft": {"cubic_cell_side_angstrom": 12.388, "positions_angstrom": {"C": [[1.685, 12.361, 4.209], [11.579, 6.332, 6.438], [11.094, 5.566, 0.654], [10.506, 5.887, 3.305], [2.73, 10.654, 1.894]], "N": [[9.345, 9.557, 8.699], [9.833, 3.249, 2.12], [0.886, 7.002, 2.49], [6.75, 7.344, 12.256], [11.854, 8.241, 4.679], [12.26, 7.698, 11.029], [1.984, 9.166, 3.961], [12.031, 12.063, 0.251], [11.696, 2.477, 0.005], [8.988, 7.374, 5.375], [0.136, 3.976, 5.045], [1.833, 6.504, 5.091], [0.231, 4.111, 2.232], [1.261, 4.619, 9.223]], "Si": [[11.051, 2.589, 10.689], [3.586, 0.459, 4.499], [1.744, 3.947, 7.674], [7.47, 5.921, 0.691], [7.325, 4.235, 11.392], [8.648, 0.537, 12.343], [11.058, 8.915, 11.663], [2.863, 1.062, 9.612], [10.953, 9.922, 7.982], [7.071, 7.797, 10.575], [5.323, 10.399, 12.25], [4.361, 2.558, 5.5], [9.894, 11.081, 4.419], [4.577, 5.621, 8.869], [9.697, 6.463, 1.6], [0.611, 1.153, 3.112], [6.716, 11.342, 9.221], [1.304, 1.613, 7.804], [7.661, 10.892, 3.792], [11.718, 1.107, 8.973], [10.742, 0.411, 3.176], [8.028, 2.5, 7.199], [7.907, 9.784, 1.728], [4.311, 7.824, 7.864], [0.968, 3.393, 3.64], [6.538, 9.783, 5.672], [7.553, 11.016, 11.469], [4.907, 1.063, 2.556], [2.558, 10.633, 6.893], [11.262, 3.703, 1.159], [5.973, 5.229, 2.373], [9.048, 1.639, 2.124], [6.74, 2.487, 5.155], [8.588, 2.294, 10.768], [7.113, 0.854, 3.43], [11.426, 9.646, 3.474], [0.161, 10.694, 11.695], [1.354, 10.688, 3.291], [12.09, 8.142, 6.669], [2.525, 11.207, 9.152], [10.507, 6.888, 4.897], [10.057, 11.606, 6.616], [8.274, 4.913, 7.623], [2.577, 1.257, 11.983], [4.356, 7.362, 2.485], [12.086, 5.764, 2.266], [0.782, 5.347, 5.964], [4.524, 3.379, 2.077], [0.442, 1.186, 0.594], [0.924, 12.184, 6.054], [8.174, 10.472, 7.623], [9.65, 4.211, 3.635], [5.043, 3.86, 10.956], [1.882, 8.486, 7.595], [4.067, 3.679, 7.568], [10.941, 3.42, 5.645], [7.025, 1.381, 9.034], [5.312, 9.256, 9.581], [2.221, 7.274, 1.297], [4.853, 2.261, 9.272], [7.717, 6.316, 5.744], [0.115, 11.216, 9.374], [10.109, 8.805, 1.513], [6.036, 8.463, 1.044], [3.587, 6.272, 4.565], [2.359, 5.809, 9.958], [5.545, 7.462, 5.858], [11.902, 4.596, 9.62], [3.288, 3.492, 0.122], [10.679, 5.029, 7.512], [3.178, 9.545, 10.714], [3.608, 9.507, 3.308], [3.829, 11.987, 1.023], [10.482, 11.814, 1.026], [1.996, 5.449, 12.187], [1.372, 7.972, 9.965], [7.366, 4.558, 4.159], [10.264, 1.529, 7.048], [8.999, 9.222, 10.4], [3.307, 3.977, 3.965], [2.09, 9.573, 0.449], [4.382, 10.756, 5.31], [7.011, 5.658, 9.514], [12.096, 5.986, 11.53], [1.102, 7.713, 4.073]]}}, "run_times": ["melt and quenches on learned NEPs in LAMMPS, and an anneal on PET-MAD-S 1.6, 6 runs (97 to 104 atoms): 3,921 to 4,773 s each on 4 vCPUs (AMD EPYC).", "r²SCAN+rVV10 relaxation in VASP, 6 runs (97 to 104 atoms): 535 to 1,389 s each on 16 vCPUs (AMD EPYC, Intel Xeon).", "r²SCAN response to a field in VASP, with no result: 76 s on 16 vCPUs (Intel Xeon).", "r²SCAN+rVV10 elastic constants in VASP, 6 runs (97 to 104 atoms): 713 to 1,786 s each on 16 vCPUs (AMD EPYC, Intel Xeon).", "HSE06 levels in VASP, 4 runs (97 to 104 atoms): 104 to 162 s each on 16 vCPUs (AMD EPYC, Intel Xeon).", "r²SCAN optical spectrum in VASP, 4 runs (97 to 104 atoms): 540 to 958 s each on 16 vCPUs (AMD EPYC).", "r²SCAN response to a field in VASP, 3 runs (97 to 103 atoms): 2,160 to 3,007 s each on 16 vCPUs (AMD EPYC).", "r²SCAN+rVV10 force constants in VASP, 3 runs (97 to 103 atoms): 914 to 1,218 s each on 16 vCPUs (AMD EPYC)."]}